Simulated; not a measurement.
{"formula": "C4H2Cl2N2S", "space_group": "P2_1/c", "property": "spin–orbit splittings at the band edges", "method": {"name": "r²SCAN with spin–orbit coupling", "program": "dft", "known_error": "In our tests on 11 semiconductors with no atom heavier than tellurium, r²SCAN's split-off energies were typically 5% under the measured ones (in Carrier and Wei, arXiv:cond-mat/0403409), while its gaps are usually too narrow, and its spin splittings have had only one test against measurement (Sakano et al., arXiv:1205.3005)."}, "notes": ["The bands, and so the gap, were made self-consistent with spin–orbit coupling, with no atom moved.", "The crystal has an inversion, which with time reversal keeps every level twofold, so no band's spins are split.", "Coordinates of k are in the reciprocal axes of the conventional cell.", "The remaining notes are on the crystal's structure and ground state.", "In a crystal of molecules, the gap in r²SCAN+rVV10 was typically 35 to 45% narrower than by G₀W₀ in our tests."], "values": {"r²SCAN_gap_without_the_coupling_eV": 2.65, "r²SCAN_gap_with_the_coupling_eV": 2.64, "valence_top_at": "near k = (0.36, 0, −0.08)", "conduction_bottom_at": "near k = (0.13, 0, −0.17)", "valence_spin_splitting_meV": 0, "valence_spin_splitting_coefficient_α_eV_Å": 0, "conduction_spin_splitting_meV": 0, "conduction_spin_splitting_coefficient_α_eV_Å": 0}, "structure": {"cell": {"a": 3.752, "b": 17.541, "c": 9.522, "beta": 98.4}, "sites": [["C", "4e", 0.0397, 0.0587, 0.2798], ["C", "4e", 0.0585, 0.1965, 0.3261], ["C", "4e", 0.092, 0.6346, 0.2686], ["C", "4e", 0.325, 0.6462, 0.3882], ["H", "4e", 0.4169, 0.7026, 0.4218], ["H", "4e", 0.4245, 0.5985, 0.4544], ["N", "4e", 0.2531, 0.042, 0.3923], ["N", "4e", 0.2719, 0.1904, 0.4428], ["S", "4e", 0.4182, 0.1074, 0.5071], ["Cl", "4e", 0.065, 0.7111, 0.726], ["Cl", "4e", 0.1094, 0.0182, 0.8284]], "relaxed_in": "r²SCAN+rVV10", "starting_structure": "a measured one from the Crystallography Open Database"}, "ground_state": {"method": "r²SCAN+rVV10", "program": "dft", "energy_above_hull_meV_per_atom": 357, "magnetic_order": "none"}, "notes_on_the_results": {"notes": ["Without the coupling, neither edge is a threefold level that lies clear of the other bands, so no split-off energy is given."]}, "run_times": {"this_property": ["r²SCAN single point (44 atoms, 16 k-points): 32 s on 4 vCPUs (Intel Xeon).", "r²SCAN single point (44 atoms, 72 k-points): 13 s on 16 vCPUs (AMD EPYC).", "r²SCAN single point with band energies, 3 runs (44 atoms, 16 k-points): from 18 s (bands at 27 k-points) to 45 s (bands at 48 k-points) on 16 vCPUs (Intel Xeon), summing to 94 s.", "r²SCAN+SOC single point with band energies (44 atoms, 16 k-points, with a search for the band edges over many further k-points): 23 s on 16 vCPUs (Intel Xeon).", "Together these used 37 vCPU-minutes."]}}